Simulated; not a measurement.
{"material": "amorphous Hf₆₀Si₂₁Al₁₉ oxide", "family": "amorphous high-κ oxides", "design": {"base": "Hf", "second": "Al", "second_percent": 19, "third": "Si", "third_percent": 21, "fourth": null, "fourth_percent": 0, "nitrogen": 0}, "nominal_atomic_percent": {"Al": 6.54, "Hf": 20.65, "O": 65.58, "Si": 7.23}, "method": "One cell of this glass, which learned potentials quenched from the melt and DFT then relaxed. One cell's values scatter about the glass's. Springs kept the hot anions from pairing. So fast a quench leaves more disorder than a real glass has, and the composition may really crystallise or unmix. VASP then calculated the cells in r²SCAN+rVV10 at one k-point, without spin. A cell counts as relaxed if no force is over 0.15 eV/Å. A learned potential proposes how the ions follow a strain or a field, and directions in which it slides are pinned. That can leave one cell's modulus a fifth too high. The moduli are Voigt's averages, an upper bound. Neighbours are counted within 1.32 times the cation's usual distance to its three nearest anions, and their means are over the cations. The mean bond length averages each kind of bond's median. The formation energy is from the elements' crystals and molecules, whose runs had their own cutoff and k-meshes, with no correction. The electrons' responses are plain r²SCAN's. The spectrum is of independent electrons on a finer mesh, with the empty bands raised by HSE06's shift. Tauc's line is fitted where α is 30,000 to 200,000 per cm, and no gap is given where it ends well below the cells' lowest transitions. The index is at 633 nm, from ε∞ in a finite field, with that spectrum's dispersion.", "check_against_measurements": {"summary": "Against measurements on dense films and bulk glasses of oxides and oxynitrides, this method's mean error, and its root-mean-square error in a change, were: density 1% low and 5% (45 cases); Young's modulus 18% low and 21% (29 cases); index 1% high and 3% (34 cases); dielectric constant κ 3% low and 37% (76 cases); Tauc gap 13% low and 23% (31 cases, and 1 with no value). Over amorphous materials of all sorts, they were 1% high and 2% for 50 bond lengths, and 1% high and 13% for 53 coordination numbers. No formation energy or thermal conductivity was compared.", "properties": {"density": {"bar": "met", "least_change_taken_as_resolved": "12%"}, "Young's modulus": {"bar": "missed, with an error in a change of 21% (23% among films), against a bar of 11% and 64% for predicting no change", "least_change_taken_as_resolved": "26%"}, "refractive index": {"bar": "missed, with an error in a change of 4.1% among films, against a bar of 3.5% and 19% for predicting no change", "least_change_taken_as_resolved": "7%"}, "dielectric constant κ": {"bar": "missed, with an error in a change of 37% (45% among films), against a bar of 15% and 90% for predicting no change", "least_change_taken_as_resolved": "57%"}, "Tauc gap": {"bar": "missed, with an error in a change of 23%, against a bar of 9% and 39% for predicting no change", "least_change_taken_as_resolved": "26%"}, "mean bond length": {"bar": "missed, with an error in a change of 2.7% among films, against a bar of 2% and 22% for predicting no change", "least_change_taken_as_resolved": "4%"}, "mean coordination number": {"bar": "missed, with an error in a change of 13% (15% among films), against a bar of 10% and 69% for predicting no change", "least_change_taken_as_resolved": "17%"}}}, "atoms_in_the_cell": {"Al": 6, "Hf": 21, "O": 65, "Si": 7}, "density_g_per_cm3": 6.835, "youngs_modulus_gpa": 114.744, "mean_coordination": 5.647, "mean_bond_length_angstrom": 2.002, "formation_energy_ev_per_atom": -3.459, "bulk_modulus_gpa": 107.706, "shear_modulus_gpa": 43.383, "failures": [], "structure_from_the_learned_potential": {"cubic_cell_side_angstrom": 10.783, "positions_angstrom": {"Al": [[2.175, 4.408, 5.34], [2.812, 4.308, 7.856], [8.308, 2.9, 8.092], [5.945, 6.802, 4.137], [9.759, 0.847, 10.166], [1.935, 0.463, 9.787]], "Hf": [[0.728, 7.129, 2.476], [2.807, 1.412, 4.106], [7.239, 9.966, 8.889], [10.248, 0.009, 2.816], [5.511, 4.524, 9.484], [8.409, 8.144, 3.126], [3.428, 7.281, 7.485], [10.77, 3.65, 9.481], [1.116, 3.834, 2.257], [7.055, 5.115, 1.703], [8.745, 6.788, 10.197], [5.875, 10.754, 2.75], [8.036, 3.194, 3.949], [4.889, 9.685, 5.875], [5.549, 2.01, 7.085], [4.407, 2.711, 1.394], [2.754, 5.959, 10.641], [0.048, 2.326, 5.925], [7.683, 1.937, 0.828], [8.072, 0.072, 5.693], [5.832, 8.039, 0.633]], "O": [[8.991, 9.871, 4.137], [1.715, 4.664, 9.211], [4.276, 0.966, 5.997], [4.096, 7.246, 0.325], [7.341, 8.208, 9.767], [3.63, 10.226, 4.085], [9.662, 0.958, 1.16], [0.246, 3.497, 0.617], [7.758, 0.313, 10.406], [4.296, 3.371, 7.992], [6.21, 3.05, 5.044], [8.567, 9.331, 7.031], [5.344, 9.716, 10.042], [7.486, 5.141, 3.683], [0.646, 9.409, 7.33], [2.882, 5.589, 6.57], [10.427, 5.19, 2.693], [2.606, 0.181, 8.223], [9.38, 1.654, 4.467], [7.286, 7.76, 4.624], [1.12, 5.625, 4.629], [4.651, 8.067, 4.365], [6.027, 6.815, 2.318], [5.613, 1.236, 8.988], [3.917, 4.203, 0.07], [7.657, 1.807, 6.835], [6.355, 3.463, 0.36], [5.109, 5.514, 4.917], [8.389, 3.543, 1.962], [1.182, 2.999, 4.28], [1.582, 0.742, 5.826], [4.555, 9.255, 1.961], [6.385, 10.432, 4.615], [7.133, 9.28, 1.911], [2.14, 5.463, 1.815], [1.271, 0.465, 3.163], [9.479, 10.333, 9.028], [6.348, 10.527, 7.087], [5.32, 4.04, 2.686], [6.6, 5.983, 10.553], [3.588, 3.479, 4.694], [9.37, 5.083, 9.536], [4.081, 5.839, 8.833], [4.611, 1.516, 3.098], [8.567, 6.714, 1.394], [2.913, 9.117, 6.418], [9.95, 3.197, 7.552], [7.339, 1.424, 2.769], [0.557, 1.537, 9.627], [10.215, 7.897, 9.44], [1.662, 3.42, 6.755], [10.37, 8.836, 2.223], [1.052, 7.209, 0.456], [5.133, 8.104, 7.15], [9.946, 0.578, 6.668], [6.832, 3.803, 8.197], [9.946, 7.057, 4.121], [2.134, 7.598, 9.055], [2.615, 2.526, 2.158], [1.183, 9.777, 10.38], [3.424, 0.999, 10.618], [9.606, 4.21, 5.043], [5.648, 1.057, 0.824], [8.87, 2.411, 9.754], [2.299, 8.082, 3.064]], "Si": [[9.967, 9.995, 7.541], [1.955, 10.346, 6.907], [0.918, 8.257, 9.956], [4.913, 0.481, 10.218], [3.684, 8.817, 3.279], [5.088, 4.041, 4.346], [10.305, 5.478, 4.306]]}}, "structure_relaxed_by_dft": {"cubic_cell_side_angstrom": 10.773, "positions_angstrom": {"Al": [[2.158, 4.411, 5.33], [2.819, 4.313, 7.845], [8.307, 2.904, 8.076], [5.953, 6.795, 4.141], [9.753, 0.85, 10.161], [1.941, 0.467, 9.781]], "Hf": [[0.71, 7.11, 2.485], [2.813, 1.418, 4.104], [7.247, 9.955, 8.88], [10.234, 0.023, 2.828], [5.505, 4.513, 9.478], [8.39, 8.143, 3.118], [3.436, 7.272, 7.482], [10.773, 3.645, 9.461], [1.097, 3.819, 2.258], [7.052, 5.1, 1.704], [8.738, 6.778, 10.188], [5.844, 10.74, 2.752], [8.02, 3.174, 3.958], [4.897, 9.676, 5.865], [5.557, 2.019, 7.066], [4.394, 2.7, 1.382], [2.738, 5.949, 10.64], [0.055, 2.311, 5.921], [7.677, 1.925, 0.831], [8.06, 0.058, 5.681], [5.834, 8.034, 0.625]], "O": [[8.976, 9.859, 4.135], [1.723, 4.669, 9.203], [4.272, 0.965, 5.985], [4.103, 7.218, 0.323], [7.342, 8.211, 9.777], [3.654, 10.228, 4.063], [9.662, 0.969, 1.165], [0.23, 3.484, 0.611], [7.757, 0.297, 10.412], [4.296, 3.366, 7.986], [6.178, 3.046, 5.04], [8.557, 9.307, 7.026], [5.337, 9.708, 10.028], [7.47, 5.131, 3.692], [0.653, 9.394, 7.324], [2.872, 5.592, 6.554], [10.398, 5.174, 2.702], [2.62, 0.159, 8.224], [9.401, 1.641, 4.427], [7.275, 7.773, 4.638], [1.098, 5.624, 4.624], [4.652, 8.063, 4.355], [6.052, 6.819, 2.324], [5.625, 1.254, 8.985], [3.911, 4.204, 0.075], [7.668, 1.832, 6.789], [6.344, 3.453, 0.358], [5.103, 5.518, 4.919], [8.378, 3.533, 1.975], [1.174, 2.998, 4.281], [1.591, 0.737, 5.827], [4.542, 9.239, 1.943], [6.38, 10.42, 4.607], [7.116, 9.282, 1.905], [2.113, 5.456, 1.818], [1.274, 0.467, 3.167], [9.466, 10.345, 9.006], [6.351, 10.547, 7.077], [5.307, 4.047, 2.677], [6.605, 5.973, 10.547], [3.568, 3.486, 4.674], [9.364, 5.069, 9.534], [4.079, 5.827, 8.817], [4.614, 1.537, 3.095], [8.578, 6.709, 1.394], [2.915, 9.098, 6.395], [9.952, 3.179, 7.546], [7.329, 1.414, 2.775], [0.561, 1.537, 9.609], [10.201, 7.901, 9.427], [1.665, 3.416, 6.752], [10.35, 8.831, 2.234], [1.046, 7.204, 0.46], [5.14, 8.124, 7.167], [9.935, 0.563, 6.644], [6.83, 3.8, 8.186], [9.906, 7.048, 4.124], [2.131, 7.588, 9.047], [2.61, 2.529, 2.161], [1.19, 9.772, 10.373], [3.43, 1.019, 10.609], [9.579, 4.189, 5.052], [5.651, 1.044, 0.829], [8.857, 2.406, 9.739], [2.284, 8.076, 3.066]], "Si": [[9.961, 9.974, 7.527], [1.966, 10.327, 6.899], [0.917, 8.249, 9.95], [4.918, 0.487, 10.205], [3.673, 8.803, 3.268], [5.069, 4.046, 4.334], [10.264, 5.469, 4.316]]}}, "run_times": ["melt and quench on the learned potential PET-MAD-S 1.6 (with VASP's single points, to correct its pressure), 6 runs (96 to 102 atoms): 6,783 to 8,876 s each on 4 vCPUs (AMD EPYC).", "r²SCAN+rVV10 relaxation in VASP, 6 runs (96 to 102 atoms): 219 to 592 s each on 16 vCPUs (AMD EPYC, Intel Xeon).", "r²SCAN response to a field in VASP, 4 runs (96 to 102 atoms): 709 to 2,351 s each on 16 vCPUs (AMD EPYC, Intel Xeon).", "r²SCAN+rVV10 force constants in VASP, 4 runs (96 to 102 atoms): 516 to 931 s each on 16 vCPUs (AMD EPYC, Intel Xeon).", "r²SCAN+rVV10 elastic constants in VASP, with no result: 1,104 s on 16 vCPUs (AMD EPYC).", "HSE06 levels in VASP, 4 runs (96 to 102 atoms): 161 to 242 s each on 16 vCPUs (AMD EPYC).", "r²SCAN optical spectrum in VASP, 4 runs (96 to 102 atoms): 413 to 961 s each on 16 vCPUs (AMD EPYC, Intel Xeon).", "r²SCAN+rVV10 elastic constants in VASP, 5 runs (96 to 102 atoms): 787 to 1,695 s each on 16 vCPUs (AMD EPYC, Intel Xeon)."]}